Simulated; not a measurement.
{"formula": "CaMoO4", "space_group": "I4_1/a", "property": "a first look at the phonon spectrum and its stability", "method": {"name": "harmonic phonons in a learned potential, starting from the crystal as relaxed in r²SCAN", "program": "the learned potential PET-OMAD", "settings": {"potential": "PET-OMAD"}, "run_in": "PET-OMAD", "by_quantity": ["standard entropy: PET-OMAD, harmonic, on a structure that the potential relaxed and DFT didn't, at 298 K", "heat capacity: PET-OMAD, harmonic, at constant volume, on a structure that the potential relaxed and DFT didn't, at 298 K", "highest phonon at Γ without LO–TO splitting: PET-OMAD, harmonic, on a structure that the potential relaxed and DFT didn't"], "in_general": "The potential, and not DFT, relaxes the crystal. Force constants come from moving each atom in a supercell. A potential has no electric fields or spins, so the LO–TO splitting is missing. In PET-MAD, 14 of 217 non-magnetic crystals known at room temperature have imaginary modes, and nine in ten of the stable ones' entropies lie within 8% of measured ones (CRC Handbook; Robie and Hemingway, 1995). The potential gives the forces, and no DFT is run. Our own scripts relax the crystal, and find the force constants and frequencies at the calculated wavevectors. phonopy interpolates, and the scripts sum over its modes."}, "notes": ["Dispersion: every mode's frequency in cm⁻¹ along three lines from Γ, in the reciprocal axes of the conventional cell, up to the wave that doubles the primitive cell. A point with * is interpolated."], "values": {"has_no_imaginary_phonon_by_a_learned_potential": true, "lowest_optical_phonon_at_Γ_(negative_if_imaginary)_by_a_learned_potential_in_cm⁻¹": 104, "highest_phonon_at_Γ_without_the_LO_shift_by_a_learned_potential_in_cm⁻¹": 863, "lowest_phonon_among_the_waves_that_double_the_cell_(negative_if_imaginary)_by_a_learned_potential_in_cm⁻¹": 68, "most_imaginary_phonon_(negative_or_0_if_there_is_none)_by_a_learned_potential_in_cm⁻¹": 0, "top_of_the_phonon_spectrum_by_a_learned_potential_in_cm⁻¹": 887, "mean_phonon_frequency_by_a_learned_potential_in_cm⁻¹": 361, "ratio_of_the_lowest_phonon_gap's_upper_edge_to_its_lower_(1_if_there_is_no_gap)_by_a_learned_potential": 1.85, "zero-point_energy_by_a_learned_potential_in_meV_per_atom": 67.1, "vibrational_entropy_at_298_K_by_a_learned_potential_in_J/(K·mol_of_atoms)": 21.2, "harmonic_heat_capacity_at_298_K_by_a_learned_potential_in_J/(K·mol_of_atoms)": 19.0}, "structure": {"origin_choice": 2, "cell": {"a": 5.226, "c": 11.383}, "sites": [["Ca", "4a", 0, 0.25, 0.125], ["Mo", "4b", 0, 0.25, 0.625], ["O", "16f", 0.1506, 0.0075, 0.7097]], "relaxed_in": "r²SCAN", "starting_structure": "a measured one from the Crystallography Open Database"}, "notes_on_the_results": {"notes": ["Harmonic phonons in the learned potential PET-OMAD, which learned PBEsol, from moving each atom in a supercell at least 10 Å across. The potential itself relaxed the crystal, to 12.76 Å³ per atom, and every value here is for that structure, which DFT didn't relax. The potential has no electric fields, so a polar insulator's LO–TO splitting is missing, and the top of its spectrum may be too low.", "Stability: no mode is imaginary at the wavevectors that were calculated, and the interpolation finds none between them, though it can miss a weak instability to a uniform strain.", "At Γ the optical modes are at 104, 138 (×2), 140 (×2), 182 (×2), 183, 195 (×2), 199, 209, 233, 249, 260 (×2), 298 (×2), 307, 314, 372, 385 (×2), 405, 409, 759, 779 (×2), 781 (×2), 827, 863 and 863 cm⁻¹. The whole spectrum's top is 887 cm⁻¹.", "On the zone's boundary, where a wave doubles the cell, the lowest mode at each point is 68 cm⁻¹ at q = (0, 0, 1), 68 cm⁻¹ at q = (1/2, 0, 1/2) and 94 cm⁻¹ at q = (1/2, 1/2, 0). The softest has 57% of its kinetic energy on Mo, 29% on O and 13% on Ca, and moves the atoms mostly perpendicular to c. Mo moves furthest. Here q is in the reciprocal axes of the conventional cell.", "Branches, with each element's share of their kinetic energy: 28 from 0 to 410 cm⁻¹ (62% O, 21% Ca, 17% Mo); 8 from 759 to 887 cm⁻¹ (85% O, 15% Mo). The gap between them is 349 cm⁻¹ wide, and the frequency of its upper edge is 1.85 times that of its lower edge.", "The mean frequency is 361 cm⁻¹. By element it is 192 for Ca, 273 for Mo and 425 for O. At 298 K the root-mean-square displacement along one axis, averaged over all directions, is 0.089 Å for Ca, 0.082 Å for Mo and 0.104 Å for O.", "The zero-point energy is 67.1 meV per atom, and the vibrational free energy, with it, is 37 meV per atom at 298 K, −55 at 600 K and −231 at 1000 K. At 298 K the entropy is 21.2 and the heat capacity at constant volume 19.0 J/(K·mol of atoms), which is 76% of 3R. These leave out anharmonicity, thermal expansion and any part of the electrons or spins.", "Along (ζ, 0, 0), ζ = 0: 0 (×3), 104, 138 (×2), 140 (×2), 182 (×2), 183, 195 (×2), 199, 209, 233, 249, 260 (×2), 298 (×2), 307, 314, 372, 385 (×2), 405, 409, 759, 779 (×2), 781 (×2), 827, 863, 863; ζ = 1/2*: 66, 75, 110, 121, 126, 137, 140, 145, 179, 185, 186, 193, 198 (×2), 209, 236, 240, 245, 291, 304, 310, 345, 348, 363, 377, 384, 390, 403, 760, 771, 779, 792, 812, 864, 867, 881; ζ = 1: 68 (×2), 94 (×2), 96 (×2), 149 (×2), 182 (×2), 194 (×2), 196 (×2), 213 (×2), 217 (×2), 319 (×2), 331 (×2), 352 (×2), 386 (×2), 400 (×2), 759 (×2), 803 (×2), 849 (×2), 875 (×2).", "Along (ζ, ζ, 0), ζ = 0: as above; ζ = 1/4*: 49, 66, 91, 117, 125, 137, 149, 150, 165, 180, 185, 190, 207, 215, 221, 235, 237, 264, 274, 282, 303, 325, 354, 360, 367, 386, 391, 410, 771, 776, 787, 790, 799, 827, 867, 871; ζ = 1/2: 94 (×2), 116 (×2), 124 (×2), 149 (×2), 177 (×2), 183 (×2), 196 (×2), 218 (×2), 258 (×2), 294 (×2), 322 (×2), 359 (×2), 368 (×2), 396 (×2), 771 (×2), 792 (×2), 830 (×2), 869 (×2).", "Along (0, 0, ζ), ζ = 0: as above; ζ = 1/2*: 37 (×2), 80, 99, 114 (×2), 152 (×2), 170, 177 (×2), 201 (×2), 202, 211, 232, 233 (×2), 278, 318 (×2), 323, 327, 365, 386 (×2), 403, 406, 765 (×2), 796 (×2), 803, 833, 862, 883; ζ = 1: 68 (×2), 94 (×2), 96 (×2), 149 (×2), 182 (×2), 194 (×2), 196 (×2), 213 (×2), 217 (×2), 319 (×2), 331 (×2), 352 (×2), 386 (×2), 400 (×2), 759 (×2), 803 (×2), 849 (×2), 875 (×2)."]}, "run_times": {"this_calculation": ["The learned potential PET-OMAD, relaxation, and finite-displacement phonons in a supercell (96 atoms, 72 displacements): 34 s on 4 vCPUs (AMD EPYC).", "phonopy, phonon spectrum and thermal properties from given force constants (12 atoms): 1 s on 4 vCPUs (AMD EPYC).", "phonopy, phonon dispersion from given force constants (12 atoms): 2 s on 4 vCPUs (AMD EPYC).", "Together these used 2.5 vCPU-minutes."]}}